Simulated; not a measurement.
{"formula": "BaPdZrTe3", "space_group": "P2_1/m", "property": "plasma frequency and Fermi velocity", "method": {"name": "r²SCAN+rVV10", "program": "The DFT code and BoltzTraP2 26.3.1", "known_error": "In our tests on 28 metals, its plasma frequencies missed the measured ones by 13% in the median and were mostly too high, most of all in the magnets Fe and FeSn, at 1.7 and 2.6 times the measured."}, "notes": ["BoltzTraP2 interpolated the bands from 3289 irreducible k-points. The sums over the Fermi surface are at 300 K, without spin–orbit coupling. The plasma frequency is Drude's, unscreened. All electrons are taken to have one mean free path λ, which isn't calculated. Correlations that make electrons heavier are left out."], "caution": "Some of these results are doubtful; see the notes after them.", "values": {"plasma_frequency_eV": 0.84, "rms_fermi_velocity_1e5_m_per_s": 2.54, "resistivity_times_mean_free_path_1e-16_ohm_m2": 193, "lowest_plasma_frequency_eV": 0.53, "highest_plasma_frequency_eV": 1.12, "resistivity_times_mean_free_path_along_best_axis_1e-16_ohm_m2": 117, "resistivity_times_mean_free_path_along_worst_axis_1e-16_ohm_m2": 367}, "structure": {"cell": {"a": 8.319, "b": 4.221, "c": 10.61, "beta": 109.51}, "sites": [["Ba", "2e", 0.2398, 0.25, 0.2029], ["Pd", "2e", 0.415, 0.25, 0.886], ["Zr", "2e", 0.7886, 0.25, 0.3207], ["Te", "2e", 0.4288, 0.25, 0.6381], ["Te", "2e", 0.7629, 0.25, 0.0523], ["Te", "2e", 0.9413, 0.25, 0.6242]], "relaxed_in": "r²SCAN+rVV10", "starting_structure": "a calculated one from the Alexandria database"}, "ground_state": {"method": "r²SCAN+rVV10", "program": "dft", "energy_above_hull_meV_per_atom": 9, "magnetic_order": "none"}, "notes_on_the_results": {"notes": ["The plasma frequency is 1.12 eV along b, 0.77 at 6° from the normal to the bc plane and 0.53 at 6° from c, with a root mean square of 0.84. On their own k-mesh, these sums have 0.12 states per eV and atom at the Fermi level.", "The resistivity times λ is 117 × 10⁻¹⁶ Ω m² along b, 232 normal to the bc plane and 367 along c, with a harmonic mean of 193.", "In this method it has few carriers, whose number rests on a slight overlap of the bands, so these figures are only rough.", "The remaining notes are on the crystal's structure and ground state.", "The ground state's bands, in r²SCAN+rVV10, touch or overlap only slightly, and that functional can close a real gap."]}, "run_times": {"this_property": ["r²SCAN+rVV10 single point with band energies, 11 runs (12 atoms, 140 k-points): from 15 s (bands at 72 k-points) to 72 s (bands at 1,210 k-points) on 16 vCPUs (AMD EPYC), summing to 7.7 min.", "BoltzTraP2, band interpolation and Boltzmann transport, 4 runs (12 atoms, 3 bands): from 2 s (72 irreducible k-points) to 8 s (1,210 irreducible k-points) on 4 vCPUs (AMD EPYC), summing to 15 s.", "BoltzTraP2, band interpolation and Boltzmann transport (12 atoms, 3 bands, 3,289 irreducible k-points): 35 s on 32 vCPUs (AMD EPYC).", "Together these used 2.4 vCPU-hours."]}}